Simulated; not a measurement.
{"formula": "Ba3SrZn8", "space_group": "P3m1", "property": "electric field gradients and quadrupole couplings", "method": {"name": "r²SCAN", "program": "dft", "known_error": "In our tests on 74 crystals, 83 quadrupole couplings of various elements lay typically 10% from the measured ones, and within 25% four times in five, though small ones can be far off."}, "notes": ["The gradients are for atoms at rest. Vzz is the tensor's principal value of largest size. A coupling is the size of eQVzz/h, for the isotope's tabulated quadrupole moment Q (Stone, IAEA, INDC(NDS)-0833, 2021). A site's number counts its element's sites in the structure's order."], "caution": "Some of these results are doubtful; see the notes after them.", "structure": {"cell": {"a": 6.153, "c": 8.914}, "sites": [["Ba", "1a", 0, 0, 0], ["Ba", "1a", 0, 0, 0.4056], ["Ba", "1b", "1/3", "2/3", 0.4966], ["Sr", "1b", "1/3", "2/3", 0.9067], ["Zn", "1c", "2/3", "1/3", 0.4489], ["Zn", "1c", "2/3", "1/3", 0.9497], ["Zn", "3d", 0.5242, 0.4758, 0.1981], ["Zn", "3d", 0.8089, 0.1911, 0.7024]], "relaxed_in": "r²SCAN", "starting_structure": "a calculated one from the Alexandria database"}, "values": {"sites": {"Ba1": {"Vzz_1e21_V_per_m2": 1.83, "asymmetry": 0.0, "isotope": "137Ba", "quadrupole_coupling_size_MHz": 10.4, "highest_NQR_line_MHz": 5.21}, "Ba2": {"Vzz_1e21_V_per_m2": 1.08, "asymmetry": 0.0, "isotope": "137Ba", "quadrupole_coupling_size_MHz": 6.17, "highest_NQR_line_MHz": 3.08}, "Ba3": {"Vzz_1e21_V_per_m2": -0.39, "asymmetry": 0.0, "isotope": "137Ba", "quadrupole_coupling_size_MHz": 2.25, "highest_NQR_line_MHz": 1.12}, "Sr": {"Vzz_1e21_V_per_m2": 0.3, "asymmetry": 0.0, "isotope": "87Sr", "quadrupole_coupling_size_MHz": 2.24, "highest_NQR_line_MHz": 0.374}, "Zn1": {"Vzz_1e21_V_per_m2": -1.42, "asymmetry": 0.0, "Vzz_axis": "along c", "isotope": "67Zn", "quadrupole_coupling_size_MHz": 4.2, "highest_NQR_line_MHz": 1.26}, "Zn2": {"Vzz_1e21_V_per_m2": -2.19, "asymmetry": 0.0, "Vzz_axis": "along c", "isotope": "67Zn", "quadrupole_coupling_size_MHz": 6.46, "highest_NQR_line_MHz": 1.94}, "Zn3": {"Vzz_1e21_V_per_m2": -2.37, "asymmetry": 0.28, "Vzz_axis": "at 85° to its shortest bond (to Zn)", "isotope": "67Zn", "quadrupole_coupling_size_MHz": 6.99, "highest_NQR_line_MHz": 2.07}, "Zn4": {"Vzz_1e21_V_per_m2": -2.16, "asymmetry": 0.24, "Vzz_axis": "at 83° to its shortest bond (to Zn)", "isotope": "67Zn", "quadrupole_coupling_size_MHz": 6.39, "highest_NQR_line_MHz": 1.89}}}, "ground_state": {"method": "r²SCAN", "program": "dft", "energy_above_hull_meV_per_atom": 52, "magnetic_order": "none"}, "notes_on_the_results": {"notes": ["At Ba1, Ba2, Ba3 and Sr, a coarser mesh of k-points may change the gradient by up to a quarter, or by 0.04 × 10²¹ V/m² where it is small."]}, "run_times": {"this_property": ["r²SCAN single point with electric field gradients (12 atoms, 756 k-points): 37 s on 16 vCPUs (Intel Xeon).", "r²SCAN single point with electric field gradients (12 atoms, 384 k-points): 32 s on 4 vCPUs (AMD EPYC).", "Together these used 12 vCPU-minutes."]}}